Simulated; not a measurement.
{"formula": "ThRh2Si2", "space_group": "I4/mmm", "property": "shifts of the vibrations at Γ with pressure", "method": {"name": "harmonic modes at Γ, from force constants by perturbation theory in r²SCAN, in cells with 2% less and more volume, with the shape and atoms relaxed", "program": "The DFT code, with our own scripts for the modes and their slopes", "known_error": "In our only test on a metal, Sb, the slope was nearly twice the measured one, while in 14 insulators without moments, half of 62 measured slopes, all under 10 cm⁻¹ per GPa, were met within 0.4."}, "notes": ["A Grüneisen parameter is −d ln ν/d ln V, and a slope is that times the frequency over the bulk modulus, both at zero pressure and 0 K.", "In our tests, two codes' Grüneisen parameters differed by up to 0.15 for lines above 170 cm⁻¹, and mostly by up to 0.4 for those from 90 to 150, and none under 90 was compared. For a line near 90 cm⁻¹ that pressure softens fast, they were −5.9 and −4.4.", "In our tests on 20 non-magnetic metals in r²SCAN, 1.5 times the k-points along each axis changed the highest line's Grüneisen parameter by 3% or less in 18, and by 10 and 14% in the other two.", "The k-points can move a metal's low modes far: in our tests a denser mesh raised one by half in one metal, and made a large imaginary one real in another.", "The vibrations are calculated without spin–orbit coupling, which can shift them with such heavy atoms."], "caution": "Some of these results are doubtful; see the notes after them.", "values": {"highest_mode_slope_cm-1_per_GPa": 5.9, "highest_mode_gruneisen_parameter": 2.61, "least_gruneisen_parameter_of_modes_from_50_cm-1": 1.64, "modes": [{"frequency_cm-1": 114, "symmetry": "Eu", "allowed_in": "infrared", "gruneisen_parameter": 2.4, "slope_cm-1_per_GPa": 1.6, "kinetic_energy_and_motion": "Th 51%, Rh 47%"}, {"frequency_cm-1": 129, "symmetry": "A2u", "allowed_in": "infrared", "gruneisen_parameter": 2.5, "slope_cm-1_per_GPa": 1.8, "kinetic_energy_and_motion": "Th 52%, Rh 43%"}, {"frequency_cm-1": 148, "symmetry": "B1g", "allowed_in": "Raman", "gruneisen_parameter": 2.5, "slope_cm-1_per_GPa": 2.1, "kinetic_energy_and_motion": "Rh 100%"}, {"frequency_cm-1": 204, "symmetry": "Eg", "allowed_in": "Raman", "gruneisen_parameter": 1.7, "slope_cm-1_per_GPa": 2.0, "kinetic_energy_and_motion": "Rh 88%"}, {"frequency_cm-1": 288, "symmetry": "A2u", "allowed_in": "infrared", "gruneisen_parameter": 1.64, "slope_cm-1_per_GPa": 2.7, "kinetic_energy_and_motion": "Si 84%, Rh 15%; stretches Rh–Si"}, {"frequency_cm-1": 317, "symmetry": "Eu", "allowed_in": "infrared", "gruneisen_parameter": 1.83, "slope_cm-1_per_GPa": 3.3, "kinetic_energy_and_motion": "Si 87%; stretches Rh–Si"}, {"frequency_cm-1": 334, "symmetry": "Eg", "allowed_in": "Raman", "gruneisen_parameter": 1.65, "slope_cm-1_per_GPa": 3.1, "kinetic_energy_and_motion": "Si 88%; stretches Rh–Si"}, {"frequency_cm-1": 399, "symmetry": "A1g", "allowed_in": "Raman", "gruneisen_parameter": 2.61, "slope_cm-1_per_GPa": 5.9, "kinetic_energy_and_motion": "Si 100%; stretches Si–Si and Rh–Si"}], "bulk_modulus_GPa": 176, "percent_change_of_axes_for_1_percent_of_volume": {"a": 0.33, "c": 0.33}}, "structure": {"cell": {"a": 4.107, "c": 10.109}, "sites": [["Th", "2a", 0, 0, 0], ["Rh", "4d", 0, 0.5, 0.25], ["Si", "4e", 0, 0, 0.3779]], "relaxed_in": "r²SCAN", "starting_structure": "a calculated one from the Materials Project"}, "ground_state": {"method": "r²SCAN", "program": "dft", "energy_above_hull_meV_per_atom": 0, "magnetic_order": "none"}, "notes_on_the_results": {"notes": ["If it's really a metal, free electrons largely hide the infrared lines.", "A separate calculation of its harmonic spectrum, by frozen waves, found no imaginary mode at its own wavevectors."]}, "run_times": {"this_property": ["r²SCAN relaxation in a fixed cell, 2 runs (5 atoms, 1,125 k-points): 12 s (1 step) and 15 s (2 steps) on 4 vCPUs (Intel Xeon).", "r²SCAN relaxation in a fixed cell, 3 runs (5 atoms, 1,125 k-points): from 6 s (1 step) to 13 s (3 steps) on 16 vCPUs (Intel Xeon), summing to 27 s.", "r²SCAN DFPT Γ-point phonons with their ground state, 3 runs (5 atoms, 1,125 k-points): 1.7 to 2.4 min each on 16 vCPUs (Intel Xeon), summing to 5.9 min.", "Together these used 1.7 vCPU-hours."]}}